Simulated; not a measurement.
{"formula": "Tl3MnHf2Se6", "space_group": "C2/m", "property": "Bader charges", "method": {"name": "r²SCAN+rVV10, with Bader's analysis of the density", "program": "our DFT code", "known_error": "In our tests on over 100 crystals, our DFT code's and VASP's mean charges of an element differed by 0.01 e in the median, and by about 0.3 e at most, in perchlorates, where our DFT code's match a calculation with all the electrons."}, "notes": ["A Bader charge is not an oxidation state: in a salt it's usually smaller, and in an alloy it also counts how the atoms share the space.", "Our own script averages the atoms' charges, and gives any maximum of the density on a bond between two like atoms of a non-metal or metalloid to those atoms.", "Electrons between the atoms, as in an electride, count as an atom's unless the density has a maximum there.", "The values leave out spin–orbit coupling.", "The remaining notes are on the crystal's structure and ground state.", "Without a U, r²SCAN+rVV10 can turn an insulating sulfide or selenide with moments into a metal, as r²SCAN did GaV₄S₈ in our tests, though most such metals had no gap in HSE06 either.", "r²SCAN+rVV10 can give a metal moments that are too large, or that the real one lacks, and can choose the wrong order."], "caution": "The crystal's structure or ground state is in some doubt; see the notes after the results.", "values": {"mean_charges_e": {"Tl": 0.45, "Mn": 1.18, "Hf": 2.08, "Se": -1.11}, "mean_basin_volumes_Å3": {"Tl": 30.8, "Mn": 12.1, "Hf": 13.2, "Se": 29.5}}, "structure": {"cell": {"a": 6.571, "b": 11.376, "c": 8.519, "beta": 104.71}, "sites": [["Tl", "2a", 0, 0, 0], ["Tl", "4g", 0, 0.3326, 0], ["Mn", "2d", 0, 0.5, 0.5], ["Hf", "4h", 0, 0.1666, 0.5], ["Se", "4i", 0.2252, 0, 0.6862], ["Se", "8j", 0.2297, 0.3318, 0.6867]], "relaxed_in": "r²SCAN+rVV10", "starting_structure": "a calculated one from the Alexandria database"}, "ground_state": {"method": "r²SCAN+rVV10", "program": "our DFT code", "energy_above_hull_meV_per_atom": 28, "magnetic_order": "ferromagnetic", "kind_of_order_is_decided_in_this_method": false}, "notes_on_the_results": {"notes": ["The remaining notes are on the crystal's structure and ground state.", "The magnetic order is undecided, since the lowest states are too close to rank with confidence.", "The ground state's Fermi level lies about 0.5 eV above a gap of about 0.6 eV, with 1 electron between them for every 12 atoms."]}, "run_times": {"this_property": ["Our DFT code, r²SCAN+rVV10 single point with Bader charges (12 atoms, 320 k-points, spin-polarised): 5.5 min on 16 vCPUs (Intel Xeon)."]}}